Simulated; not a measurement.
{"formula": "Bi6SeO12", "space_group": "R-3", "property": "point defect", "of": {"defect": "Pb on Bi's site"}, "method": {"name": "HSE06 supercell at one k-point, with the atoms held where r²SCAN left them after a search in PBEsol, and corrected for its size", "program": "VASP 6.6.1, with our DFT code for the band gap and the permittivities, and pydefect 0.10.1 for the correction", "known_error": "Only two deep acceptors' levels were checked, which were 0.06 and 0.13 eV deeper than measured."}, "notes": ["Charges from +1 to −1 were calculated, in a supercell of 76 atoms whose images lie 10.4 Å apart. There, at one mean-value k-point, away from Γ, VASP relaxed nine defect structures with PBEsol, and then, with r²SCAN, the best at each charge that the defect held. A relaxation stops, often at its first step in the second functional, once it is predicted to gain under 4 meV more in the first or 8 meV in the second, and that gain is counted. One that runs out of steps may have up to 50 meV left. The size correction (after Kumagai and Oba) uses a static permittivity of 25 to 46 by axis.", "Spin–orbit coupling is left out, and could move a level in the 6p shell of Pb by half an eV or more, though hardly one in its 6s shell.", "Only the nearest neighbours are listed, so longer bonds may be left out.", "In such a compound of Bi, HSE06's gap may be too wide as well as too narrow, and the levels' depths err with it.", "The remaining notes are on the crystal's structure and ground state.", "With spin–orbit coupling a gap in r²SCAN is usually too narrow, so it needn't be nearer the real one than the gap without."], "values": {"host_band_gap_eV": 3.03, "stable_charges": [1, -1], "transition_levels": [{"charges": "+1/-1", "above_valence_band_eV": 1.05, "below_conduction_band_eV": 1.98}]}, "structure": {"cell": {"a": 10.412, "c": 9.186}, "sites": [["Bi", "18f", 0.0471, 0.2372, 0.6597], ["Se", "3a", 0, 0, 0], ["O", "18f", 0.0363, 0.161, 0.8894], ["O", "18f", 0.0399, 0.203, 0.3922]], "relaxed_in": "r²SCAN", "starting_structure": "a calculated one from the Alexandria database"}, "ground_state": {"method": "r²SCAN", "program": "our DFT code", "energy_above_hull_meV_per_atom": 103, "magnetic_order": "none"}, "notes_on_the_results": {"notes": ["VASP then ran HSE06 on four of the defect's structures and on the perfect cell, with the atoms held. Those are the states that were stable in r²SCAN or might become so, and the hybrid hasn't tested any other charge. The valence-band top is the perfect cell's highest level, moved by r²SCAN's step from its k-point to the true top, and the gap of 3.0 eV is HSE06's by our DFT code. These values leave out spin–orbit coupling, which narrows the ground state's gap by 0.13 eV.", "As the Fermi level rises through the gap, the defect's charge goes from +1 to −1. (+1/−1) lies 1.05 eV above the valence-band top and 1.98 eV below the conduction-band bottom. It takes more than one electron at once (negative U), and there the charge 0 lies 0.27 eV higher.", "Counting from the valence-band top, the study from r²SCAN's energies, in the same gap, has (+1/−1) at 1.10 eV.", "At a charge of −1, it has 5 O at 2.34 to 2.75 Å, where Bi had 5 O at 2.17 to 2.67 Å. At a charge of +1, it has 7 O at 2.18 to 2.58 Å, where Bi had 4 O at 2.17 to 2.48 Å.", "The remaining notes are on the crystal's structure and ground state.", "Without spin–orbit coupling, a wide gap in r²SCAN of an oxide of Bi is typically within about 10% of the measured edge of absorption."]}, "run_times": {"this_property": ["Our DFT code, r²SCAN single point, 2 runs (19 atoms): 24 s (54 k-points) and 31 s (144 k-points) on 4 vCPUs.", "Our DFT code, HSE06 single point with band energies (19 atoms, 54 k-points, bands at 2 k-points): 99 s on 16 vCPUs (AMD EPYC).", "Our DFT code, r²SCAN single point with band energies (19 atoms, 80 k-points, bands at 4 k-points): 16 s on 4 vCPUs (Intel Xeon 6975P-C).", "Our DFT code, r²SCAN DFPT Γ-point phonons, permittivity and Born charges with their ground state (19 atoms, 4×4×4 k-mesh, further k-points of its own for the field's response): 3.6 min on 4 vCPUs (Intel Xeon 6975P-C).", "pydefect, finite-size charge corrections, 17 runs: 2 to 6 s each on 4 vCPUs, summing to 46 s.", "Its runs, timed or not, include those on the perfect crystal, and the semilocal search for the defect's structures."]}}